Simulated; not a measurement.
{"formula": "PdSeS", "space_group": "P3m1", "property": "optical response and colour of a metal", "method": {"name": "r²SCAN+rVV10", "program": "dft", "known_error": "In our tests on 21 metals, its reflectance near 633 nm missed the measured one by 4 percentage points in the median, but by 19 to 28 in copper, TiN and AuAl₂, and in an earlier test by 38 in VN."}, "notes": ["The spectrum is that of independent particles, without local fields or spin–orbit coupling. The free electrons' damping isn't calculated, but taken as 0.1 eV. The transitions between bands are smeared by 0.1 eV, and their lifetimes, which would smooth peaks and dips, are left out.", "A reflectance is a flat surface's at normal incidence, and the colour is that of its mirror reflection in daylight. They and ε are means over polarisations. The film is free-standing and has that mean ε, and the sunlight is AM1.5G. The sphere is far smaller than the wavelength, and a value for a range is a mean over photon energy. The dip is the lowest clear local minimum from 390 to 750 nm, and its place is only rough.", "Local fields would change ε most for light polarised perpendicular to its layers.", "The lowest plasmon is taken as the first energy at which ε₁ rises through zero with an ε₂ under 2, or under 5 if that zero is sharp. The strongest peak of energy loss can lie far higher."], "caution": "The crystal's structure or ground state is in some doubt; see the notes after the results.", "structure": {"cell": {"a": 3.657, "c": 4.802}, "sites": [["Pd", "1a", 0, 0, 0], ["Se", "1b", "1/3", "2/3", 0.2763], ["S", "1c", "2/3", "1/3", 0.7498]], "relaxed_in": "r²SCAN+rVV10", "starting_structure": "a calculated one from the Alexandria database"}, "values": {"unscreened_plasma_energy_of_free_electrons_eV": 3.61, "least_unscreened_plasma_energy_over_polarisations_eV": 3.46, "polarisation_of_plasmon_and_onset": "along c", "lowest_plasmon_eV": 4.06, "interband_onset_eV": null, "width_of_clear_window_above_plasmon_eV": 0.0, "reflectance_percent": {"450 nm": 67, "550 nm": 66, "633 nm": 62, "650 nm": 62}, "permittivity_at_633_nm": {"ε1": -4.0, "ε2": 30}, "dip_in_reflectance": {"wavelength_nm": 740, "reflectance_percent": 61}, "interband_ε2": {"0.5 eV": 25, "0.75 eV": 42, "1 eV": 63, "1.25 eV": 41, "1.5 eV": 32, "2 eV": 29, "3 eV": 10, "5 eV": 3.1}, "plasmonic_quality_−ε1/ε2_at_633_nm": 0.13, "colour_CIELAB": {"L*": 85, "a*": -3, "b*": -1, "C*": 3}, "sunlight_absorbed_by_an_opaque_piece_percent": 36, "daylight_through_a_10_nm_film_percent": 15, "width_of_hyperbolic_range_eV": 0.0, "absorption_of_a_small_sphere_in_water_um2_per_um3": {"400 to 700 nm": 13, "700 to 1350 nm": 3.9}, "mean_interband_ε2_from_800_to_2500_nm": 44}, "ground_state": {"method": "r²SCAN+rVV10", "program": "dft", "energy_above_hull_meV_per_atom": 51, "magnetic_order": "none"}, "notes_on_the_results": {"notes": ["The free electrons' plasma energy is 3.61 eV (3.7 across c and 3.5 along c). The plasmon is given for light polarised along c, since no other principal axis has a lower one. That polarisation's ε₁ first rises through zero at 0.49 eV, but with an ε₂ of 31 that is too damped to count as a plasmon. The lowest zero that is sharp, or has little loss, is the plasmon at 4.06 eV. By axis, the lowest plasmons are: 5.75 eV (a zero at 0.45 eV is too damped) across c and 4.06 eV (a zero at 0.49 eV is too damped) along c.", "Up to 8 eV, the mean ε₂ of the transitions between bands has local peaks of 63 at 1.0 eV and 6.2 at 4.4 eV. For light polarised along c, the ε₂ of the transitions between bands is already over 1 at 0.3 eV, the lowest energy that is looked at, so no onset is given. It is over 1 at the plasmon, so no clear window, in which it would stay under 1, opens there.", "At 633 nm, by axis, ε is −7.5 + 31i across c and 3.2 + 27i along c. Depending on the polarisation, it reflects 65% across c and 57% along c, a contrast of 8 points.", "The absorption of a small sphere of it in water has no strong, clear peak between 0.5 and 5 eV, but rises to 158 μm² per μm³ by 5 eV. The sphere's plasmon needs ε₁ near −3.5 and a small ε₂.", "From 1.30 eV to 2.13 eV, ε₁ is negative for one polarisation and positive for another, and that is the widest of several such stretches. But to count as hyperbolic it has to be larger in size than ε₂ in both, and no such range is 0.05 eV wide. Within that stretch it comes nearest at 1.85 eV, where ε is −6.3 + 33i across c and 5.2 + 27i along c.", "The remaining notes are on the crystal's structure and ground state.", "Another structure of this formula, one from the Materials Project in space group P2_12_12_1, lies 37 meV per atom below the crystal."]}, "run_times": {"this_property": ["r²SCAN+rVV10 single point with independent-particle optics (3 atoms, 1,152 k-points, 44 bands, k·p interpolation between the k-points): 47 s on 4 vCPUs (Intel Xeon)."]}}